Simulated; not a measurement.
{"series": "A metal's adatom takes a ligand from the terrace and desorbs (the metal and its face: Rh on Rh(111); the element that it takes: Br; its other ligands, which are O atoms: 0; the atoms of that element on the cell's terrace: 1)", "what_changes": "the atoms of that element that it already has", "about": "These values are gathered from the members' own records, and the series may have further members that aren't given here. A pair of members is compared in the methods that have both. The methods disagree on it if two put it in opposite orders, each by more than any stated margin, and it's otherwise too close to tell if one is within that margin. Signs are counted likewise. A percentage is null where the mean size is within the margin. Agreement between methods doesn't show that they're right.", "quantities": [{"quantity": "the barrier to the ligand's uptake, from the lowest earlier minimum, in eV", "methods_and_checks": ["Plane-wave PAW DFT on slabs in the DFT code, with no zero-point terms. A learned potential proposed the structures, r²SCAN+rVV10 converged them, and any other method is a single point on those. This sort of step hasn't been checked against measurements. In a related check of 14 measured bonds of H, O, Cl and I atoms to metals, r²SCAN+rVV10 overbound by a mean 12% (28% in the four with a halogen), where RPBE erred by 5%. The methods' agreement is therefore also counted without them. Each member's path starts from just one arrangement. So a difference of several tenths of an eV, or as much as a barrier itself, may only reflect the side from which the ligand comes, or a missed path."], "members": [{"member": "0", "note": "Its own record lists a doubt. The barrier counts from before a move of 2.7 Å to the path's start, whose own saddle wasn't located. ", "r²SCAN+rVV10": 0.22, "rev-vdW-DF2": 0.2, "RPBE": 0.17}, {"member": "1", "note": "Its own record lists a doubt. Its saddle is very loose, or another motion's. The barrier's saddle is that of the approach across the terrace, with the new bond's atoms still 3.8 Å apart.", "r²SCAN+rVV10": 0.12, "rev-vdW-DF2": 0.16, "RPBE": 0.18}, {"member": "2", "note": "Its own record lists a doubt. One of its adsorbed product's ligands still sits in a hollow of the terrace.", "r²SCAN+rVV10": 0.29, "rev-vdW-DF2": 0.24, "RPBE": 0.22}], "agreement": {"margin": 0.03, "rev-vdW-DF2 against r²SCAN+rVV10": {"on_each_member's_sign": {"agree": 3, "disagree": 0}, "on_each_pair's_order": {"agree": 3, "disagree": 0}, "mean_difference": -0.01, "mean_absolute_difference_as_percent_of_the_mean_size": 17.5, "mean_absolute_difference_in_changes_between_members_as_percent_of_their_mean_size": 52.9}, "RPBE against r²SCAN+rVV10": {"on_each_member's_sign": {"agree": 3, "disagree": 0}, "on_each_pair's_order": {"agree": 2, "disagree": 0, "too_close_to_tell": 1}, "mean_difference": -0.02, "mean_absolute_difference_as_percent_of_the_mean_size": 28.6, "mean_absolute_difference_in_changes_between_members_as_percent_of_their_mean_size": 76.5}}}, {"quantity": "the reaction energy of the ligand's uptake, to the lowest adsorbed product found, in eV", "methods_and_checks": ["Plane-wave PAW DFT on slabs in the DFT code, with no zero-point terms. A learned potential proposed the structures, r²SCAN+rVV10 converged them, and any other method is a single point on those. This sort of step hasn't been checked against measurements. In a related check of 14 measured bonds of H, O, Cl and I atoms to metals, r²SCAN+rVV10 overbound by a mean 12% (28% in the four with a halogen), where RPBE erred by 5%. The methods' agreement is therefore also counted without them."], "members": [{"member": "0", "note": "Its own record lists a doubt.", "r²SCAN+rVV10": 0.07, "rev-vdW-DF2": 0.03, "RPBE": -0.04}, {"member": "1", "note": "Its own record lists a doubt.", "r²SCAN+rVV10": -0.21, "rev-vdW-DF2": -0.23, "RPBE": -0.23}, {"member": "2", "note": "Its own record lists a doubt. One of its adsorbed product's ligands still sits in a hollow of the terrace.", "r²SCAN+rVV10": 0.28, "rev-vdW-DF2": 0.24, "RPBE": 0.21}], "agreement": {"margin": 0.03, "rev-vdW-DF2 against r²SCAN+rVV10": {"on_each_member's_sign": {"agree": 2, "disagree": 0, "too_close_to_tell": 1}, "on_each_pair's_order": {"agree": 3, "disagree": 0}, "mean_difference": -0.0333, "mean_absolute_difference_as_percent_of_the_mean_size": 17.9, "mean_absolute_difference_in_changes_between_members_as_percent_of_their_mean_size": 4.1}, "RPBE against r²SCAN+rVV10": {"on_each_member's_sign": {"agree": 2, "disagree": 1}, "on_each_pair's_order": {"agree": 3, "disagree": 0}, "mean_difference": -0.0667, "mean_absolute_difference_as_percent_of_the_mean_size": 35.7, "mean_absolute_difference_in_changes_between_members_as_percent_of_their_mean_size": 18.4}}}, {"quantity": "the desorption energy of the lowest adsorbed product found, in eV", "methods_and_checks": ["Plane-wave PAW DFT on slabs in the DFT code, with no zero-point terms. A learned potential proposed the structures, r²SCAN+rVV10 converged them, and any other method is a single point on those. This sort of step hasn't been checked against measurements. In a related check of 14 measured bonds of H, O, Cl and I atoms to metals, r²SCAN+rVV10 overbound by a mean 12% (28% in the four with a halogen), where RPBE erred by 5%. The methods' agreement is therefore also counted without them."], "members": [{"member": "0", "note": "Its own record lists a doubt.", "r²SCAN+rVV10": 4.36, "rev-vdW-DF2": 4.48, "RPBE": 3.17}, {"member": "1", "note": "Its own record lists a doubt.", "r²SCAN+rVV10": 5.01, "rev-vdW-DF2": 4.82, "RPBE": 3.11}, {"member": "2", "note": "Its own record lists a doubt. One of its adsorbed product's ligands still sits in a hollow of the terrace.", "r²SCAN+rVV10": 5.83, "rev-vdW-DF2": 5.4, "RPBE": 3.38}], "agreement": {"margin": 0.03, "all methods but RPBE": {"on_each_member's_sign": {"agree": 3, "disagree": 0}, "on_each_pair's_order": {"agree": 3, "disagree": 0}}, "all methods": {"on_each_member's_sign": {"agree": 3, "disagree": 0}, "on_each_pair's_order": {"agree": 2, "disagree": 1}}, "rev-vdW-DF2 against r²SCAN+rVV10": {"on_each_member's_sign": {"agree": 3, "disagree": 0}, "on_each_pair's_order": {"agree": 3, "disagree": 0}, "mean_difference": -0.167, "mean_absolute_difference_as_percent_of_the_mean_size": 4.9, "mean_absolute_difference_in_changes_between_members_as_percent_of_their_mean_size": 37.4}, "RPBE against r²SCAN+rVV10": {"on_each_member's_sign": {"agree": 3, "disagree": 0}, "on_each_pair's_order": {"agree": 2, "disagree": 1}, "mean_difference": -1.85, "mean_absolute_difference_as_percent_of_the_mean_size": 36.4, "mean_absolute_difference_in_changes_between_members_as_percent_of_their_mean_size": 85.7}}}, {"quantity": "the reaction energy, to the product in the gas, in eV", "methods_and_checks": ["Plane-wave PAW DFT on slabs in the DFT code, with no zero-point terms. A learned potential proposed the structures, r²SCAN+rVV10 converged them, and any other method is a single point on those. This sort of step hasn't been checked against measurements. In a related check of 14 measured bonds of H, O, Cl and I atoms to metals, r²SCAN+rVV10 overbound by a mean 12% (28% in the four with a halogen), where RPBE erred by 5%. The methods' agreement is therefore also counted without them."], "members": [{"member": "0", "note": "Its own record lists a doubt.", "r²SCAN+rVV10": 4.42, "rev-vdW-DF2": 4.5, "RPBE": 3.12}, {"member": "1", "note": "Its own record lists a doubt.", "r²SCAN+rVV10": 4.8, "rev-vdW-DF2": 4.6, "RPBE": 2.88}, {"member": "2", "note": "Its own record lists a doubt. One of its adsorbed product's ligands still sits in a hollow of the terrace.", "r²SCAN+rVV10": 6.12, "rev-vdW-DF2": 5.64, "RPBE": 3.59}], "agreement": {"margin": 0.03, "all methods but RPBE": {"on_each_member's_sign": {"agree": 3, "disagree": 0}, "on_each_pair's_order": {"agree": 3, "disagree": 0}}, "all methods": {"on_each_member's_sign": {"agree": 3, "disagree": 0}, "on_each_pair's_order": {"agree": 2, "disagree": 1}}, "rev-vdW-DF2 against r²SCAN+rVV10": {"on_each_member's_sign": {"agree": 3, "disagree": 0}, "on_each_pair's_order": {"agree": 3, "disagree": 0}, "mean_difference": -0.2, "mean_absolute_difference_as_percent_of_the_mean_size": 5.0, "mean_absolute_difference_in_changes_between_members_as_percent_of_their_mean_size": 32.9}, "RPBE against r²SCAN+rVV10": {"on_each_member's_sign": {"agree": 3, "disagree": 0}, "on_each_pair's_order": {"agree": 2, "disagree": 1}, "mean_difference": -1.92, "mean_absolute_difference_as_percent_of_the_mean_size": 37.5, "mean_absolute_difference_in_changes_between_members_as_percent_of_their_mean_size": 72.4}}}]}